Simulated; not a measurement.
{"formula": "HfIrSb", "space_group": "F-43m", "property": "phonon spectrum", "method": {"name": "harmonic phonons by finite displacements in r²SCAN", "program": "The DFT code for the forces and phonopy 4.13 for the interpolation, with our own scripts for the force constants and sums", "known_error": "In our tests of r²SCAN on insulators without moments, the highest optical frequency at Γ, without any longitudinal shift, was typically 1.3% from the measured one (91 crystals) and the entropy at 298 K 1.2% (62), with nine in ten within about 6 and 4%, but one soft polar mode was 30% too low."}, "notes": ["The force constants are from frozen waves at 8 distinct wavevectors, on a superlattice that is at least 17 Å across.", "The LO–TO splitting is from Born charges and ε∞ found by perturbation theory with r²SCAN.", "The optical frequencies at Γ are without the shift of the longitudinal modes.", "The sums over the modes are given whether or not the crystal survives to each temperature, and leave out anharmonicity and thermal expansion.", "An instability between the calculated wavevectors could be missed, as could a weak one to a uniform strain.", "The Debye temperature is that of a Debye spectrum with the same mean frequency, and can lie far from the usual one, which rests on the sound waves.", "The dispersion's lines are in the reciprocal axes of the conventional cell, and run from Γ up to the wave that doubles the primitive cell. A point with * is interpolated, which is least sure for the lowest branches, and can make a real mode imaginary. At ζ = 0 the longitudinal modes have their shift for that direction.", "The values leave out spin–orbit coupling.", "The remaining notes are on the crystal's structure and ground state.", "The gap in r²SCAN is typically 20 to 30% too narrow, by our tests.", "With spin–orbit coupling a gap in r²SCAN is usually too narrow, so it needn't be nearer the real one than the gap without."], "values": {"has_imaginary_modes": false, "highest_frequency_cm-1": 207, "optical_frequencies_at_gamma_cm-1": [163, 163, 163, 175, 175, 175], "highest_longitudinal_frequency_at_gamma_cm-1": 204, "frequencies_at_zone_boundary_cm-1": {"L": [86, 86, 145, 145, 148, 160, 178, 178, 186], "X": [108, 111, 111, 122, 122, 162, 193, 193, 204]}, "dispersion_cm-1": {"(ζ, 0, 0)": {"ζ = 0": [0, 0, 0, 163, 163, 166, 175, 175, 204], "ζ = 1/4*": [32, 32, 58, 159, 161, 161, 178, 178, 206], "ζ = 1/2": [64, 64, 108, 143, 154, 154, 183, 183, 207], "ζ = 3/4*": [91, 91, 117, 138, 138, 149, 190, 190, 206], "ζ = 1": [108, 111, 111, 122, 122, 162, 193, 193, 204]}, "(ζ, ζ, 0)": {"ζ = 0": [0, 0, 0, 163, 163, 166, 175, 175, 204], "ζ = 1/4*": [43, 46, 81, 155, 158, 168, 177, 177, 203], "ζ = 1/2": [83, 90, 129, 137, 143, 166, 180, 180, 200], "ζ = 3/4*": [108, 109, 122, 126, 129, 154, 188, 190, 203], "ζ = 1": [108, 111, 111, 122, 122, 162, 193, 193, 204]}, "(ζ, ζ, ζ)": {"ζ = 0": [0, 0, 0, 163, 163, 166, 175, 175, 204], "ζ = 1/8*": [27, 27, 52, 161, 161, 166, 176, 176, 204], "ζ = 1/4": [54, 54, 98, 157, 157, 165, 177, 177, 200], "ζ = 3/8*": [76, 76, 132, 150, 150, 163, 178, 178, 192], "ζ = 1/2": [86, 86, 145, 145, 148, 160, 178, 178, 186]}}, "density_of_states": {"bin_width_cm-1": 20, "percent_of_modes": [0, 1, 2, 4, 10, 11, 16, 18, 13, 18, 8]}, "mean_frequency_cm-1": 144, "mean_frequency_by_element_cm-1": {"Hf": 139, "Ir": 134, "Sb": 160}, "debye_temperature_of_the_mean_frequency_K": 277, "widest_gap_cm-1": 0, "zero_point_energy_meV_per_atom": 26.8, "vibrational_free_energy_meV_per_atom": {"50 K": 26, "100 K": 22, "200 K": 2, "298 K": -30, "600 K": -172, "1000 K": -419}, "vibrational_entropy_J_per_K_mol_atoms": {"50 K": 3.3, "100 K": 12.2, "200 K": 26.5, "298 K": 35.8, "600 K": 52.8, "1000 K": 65.5}, "isochoric_heat_capacity_J_per_K_mol_atoms": {"50 K": 7.9, "100 K": 17.5, "200 K": 22.7, "298 K": 23.9, "600 K": 24.7, "1000 K": 24.8}, "isochoric_specific_heat_at_298_K_J_per_g_K": 0.146, "mean_on_site_force_constant_N_per_m": {"Hf": 219, "Ir": 221, "Sb": 195}, "rms_displacement_along_one_axis_at_298_K_Å": {"Hf": 0.058, "Ir": 0.059, "Sb": 0.061}, "rms_displacement_along_one_axis_at_0_K_Å": {"Hf": 0.028, "Ir": 0.027, "Sb": 0.031}}, "structure": {"cell": {"a": 6.299}, "sites": [["Hf", "4a", 0, 0, 0], ["Ir", "4c", 0.25, 0.25, 0.25], ["Sb", "4b", 0.5, 0.5, 0.5]], "relaxed_in": "r²SCAN", "starting_structure": "a calculated one from the Open Quantum Materials Database"}, "ground_state": {"method": "r²SCAN", "program": "dft", "energy_above_hull_meV_per_atom": 0, "magnetic_order": "none"}, "notes_on_the_results": {"notes": ["The zone's boundary is listed only where a wave doubles the cell. The softest mode there has 57% of its kinetic energy on Ir, 28% on Hf and 14% on Sb, and moves the atoms mostly across the wavevector. Ir moves furthest.", "The spectrum has no gap wider than 6 cm⁻¹."]}, "run_times": {"this_property": ["r²SCAN single point, 8 runs: from 7 s (3 atoms, 8×8×8 k-mesh) to 34 s (6 atoms, 256 k-points) on 4 vCPUs (AMD EPYC), summing to 3.4 min.", "r²SCAN single point, 16 runs (12 atoms, 128 k-points): 19 to 24 s each on 16 vCPUs (AMD EPYC), summing to 5.6 min.", "r²SCAN DFPT permittivity and Born charges with their ground state (3 atoms, 7×7×7 k-mesh, further k-points of its own for the field's response): 18 s on 4 vCPUs (AMD EPYC).", "phonopy, phonon spectrum and thermal properties from given force constants (3 atoms): 2 s on 4 vCPUs (AMD EPYC).", "phonopy, phonon density of states from given force constants (3 atoms): 2 s on 4 vCPUs (AMD EPYC).", "phonopy, phonon dispersion from given force constants (3 atoms): 2 s on 4 vCPUs (AMD EPYC).", "Together these used 1.7 vCPU-hours."]}}